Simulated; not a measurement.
{"formula": "Mg5Al9", "space_group": "R-3m", "property": "relaxed structure and formation energy", "method": {"name": "r²SCAN", "program": "dft", "known_error": "On alloys and other crystals with few anions or none in our tests, it missed measured formation enthalpies by 0.05 eV per atom and volumes by 1.5% on average. Its competing phases and elements may have used any of our builds. Put on one zero, their energies agreed within 0.13 meV per atom in nine of ten, but about one magnetic run in fifty ended in another state."}, "notes": ["A learned potential took the relaxation's first steps, and DFT finished it. No distortion of lower symmetry was looked for, except any that an order of spins or orbitals brings, so the crystal may be unstable against one.", "The hull is built from a list of measured and predicted phases of these elements, in the same method. Most of those were relaxed by a learned potential and then loosely by DFT, which in a few left the potential's cell as it was.", "The states at the Fermi level are averaged over about 0.1 eV.", "A label such as Mg1 counts that element's sites, in the structure's order.", "The formation energy is relative to hcp Mg and fcc Al.", "Our list of phases has no other structure of this formula, so none was compared."], "values": {"formation_energy_eV_per_atom": 0.043, "energy_above_hull_meV_per_atom": 56, "cohesive_energy_eV_per_atom": 2.88, "band_gap_eV": 0.0, "states_at_fermi_level_per_eV_per_atom": 0.38, "unenhanced_sommerfeld_coefficient_mJ_per_K2_per_mol_of_atoms": 0.9, "density_g_per_cm3": 2.27, "volume_Å3_per_atom": 19.03, "magnetic_order": "none", "dimensions_of_bonding": 3, "is_polar": false, "nearest_neighbours_Å": {"Al–Al": 2.63, "Mg–Al": 2.74, "Mg–Mg": 3.07}, "neighbours": {"Mg1": "12 Al (6 at 3.23 and 6 at 3.50 Å) and 6 Mg at 3.57 Å", "Mg2": "4 Mg (1 at 3.07 and 3 at 3.26 Å) and 12 Al (6 at 3.13 and 6 at 3.17 Å)", "Mg3": "10 Al (1 at 2.74, 6 at 3.00 and 3 at 3.20 Å) and 4 Mg (1 at 3.07 and 3 at 3.57 Å)", "Al1": "6 Al at 2.72 Å and 6 Mg at 3.13 Å [icosahedron]", "Al2": "3 Al at 2.71 Å and 7 Mg (1 at 2.74, 3 at 3.20 and 3 at 3.23 Å)", "Al3": "6 Al (2 at 2.63, 1 at 2.71 and 3 at 2.72 Å) and 6 Mg at 3.00 to 3.50 Å [icosahedron]"}, "lowest_mixture_of_other_formulas": [{"formula": "MgAl2", "space_group": "P6_3/mmc", "share_of_atoms": 0.911, "formation_energy_eV_per_atom": -0.012, "structure_is_from": "the Materials Project"}, {"formula": "Mg3Al2", "space_group": "P4_132", "share_of_atoms": 0.089, "formation_energy_eV_per_atom": -0.018, "structure_is_from": "OQMD"}], "energy_above_that_mixture_meV_per_atom": 56}, "structure": {"cell": {"a": 5.349, "c": 32.26}, "sites": [["Mg", "3a", 0, 0, 0], ["Mg", "6c", 0, 0, 0.1827], ["Mg", "6c", 0, 0, 0.2779], ["Al", "3b", 0, 0, 0.5], ["Al", "6c", 0, 0, 0.3627], ["Al", "18h", 0.1636, 0.8364, 0.0979]], "relaxed_in": "r²SCAN", "before_relaxation": {"source": "a guess, made by putting other elements into another crystal's structure, and relaxing or resizing it with learned potentials", "space_group": "R-3m", "cell": {"a": 5.337, "c": 32.128}, "sites": [["Mg", "3a", 0, 0, 0], ["Mg", "6c", 0, 0, 0.1827], ["Mg", "6c", 0, 0, 0.2783], ["Al", "3b", 0, 0, 0.5], ["Al", "6c", 0, 0, 0.3627], ["Al", "18h", 0.1634, 0.8366, 0.098]]}}, "notes_on_the_results": {"notes": ["The relaxed crystal is itself among the listed phases, one built by analogy with a form of Sr₅Al₉.", "No moments survive from a start with parallel spins."]}, "run_times": {"relaxation_and_ground_state": ["The learned potential PET-MAD, first guess at the structure, which DFT may not use (14 atoms): 14 s on 4 vCPUs (Intel Xeon).", "r²SCAN single point, 2 runs (14 atoms): 8 s (196 k-points, light settings) and 9 s (49 k-points, spin-polarised) on 4 vCPUs (AMD EPYC).", "r²SCAN single point (14 atoms, 196 k-points, spin-polarised, light settings): 6 s on 16 vCPUs (AMD EPYC).", "r²SCAN relaxation, 2 runs (14 atoms): 9 s (196 k-points, 6 steps) and 9 s (392 k-points, 4 steps) on 16 vCPUs (AMD EPYC).", "r²SCAN single point with band energies (14 atoms, 242 k-points, bands at 88 k-points): 7 s on 16 vCPUs (AMD EPYC).", "Together these used 10 vCPU-minutes."]}}